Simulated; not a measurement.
{"formula": "YMgRhSi2", "space_group": "C2/m", "property": "Bader charges", "method": {"name": "r²SCAN, with Bader's analysis of the density", "program": "our DFT code", "known_error": "In our tests on over 100 crystals, our DFT code's and VASP's mean charges of an element differed by 0.01 e in the median, and by about 0.3 e at most, in perchlorates, where our DFT code's match a calculation with all the electrons."}, "notes": ["Sites are numbered by element in the order of the structure's list, and are given only where an element's atoms differ by 0.05 e or more.", "A Bader charge is not an oxidation state: in a salt it's usually smaller, and in an alloy it also counts how the atoms share the space.", "Our own script averages the atoms' charges, and gives any maximum of the density on a bond between two like atoms of a non-metal or metalloid to those atoms.", "Electrons between the atoms, as in an electride, count as an atom's unless the density has a maximum there."], "structure": {"cell": {"a": 10.461, "b": 4.174, "c": 9.887, "beta": 121.48}, "sites": [["Y", "4i", 0.0186, 0, 0.1916], ["Mg", "4i", 0.1753, 0, 0.6072], ["Rh", "4i", 0.2734, 0, 0.1246], ["Si", "4i", 0.3584, 0, 0.9372], ["Si", "4i", 0.4914, 0, 0.6165]], "relaxed_in": "r²SCAN", "starting_structure": "a calculated one from the Open Quantum Materials Database"}, "values": {"mean_charges_e": {"Y": 1.65, "Mg": 1.56, "Rh": -1.37, "Si": -0.92}, "charges_of_unlike_sites_e": {"Si1": -0.34, "Si2": -1.5}, "mean_basin_volumes_Å3": {"Y": 15.2, "Mg": 7.1, "Rh": 22.1, "Si": 23.8}}, "ground_state": {"method": "r²SCAN", "program": "our DFT code", "energy_above_hull_meV_per_atom": 107, "magnetic_order": "none"}, "run_times": {"this_property": ["Our DFT code, r²SCAN single point with Bader charges (10 atoms, 480 k-points): 8 s on 16 vCPUs (Intel Xeon)."]}}